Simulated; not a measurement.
{"property": "core-level binding energies and their shifts (XPS)", "surface": "β-Si₃N₄(0001) with 6.0 NH₂ and 6.0 NH per nm²", "species": "tBuCOOH (pivalic acid), adsorbed whole. No atom of it is within bonding distance of the surface. It donates 1 hydrogen bond and accepts 2 hydrogen bonds.", "structure_from": "r²SCAN+rVV10 in our DFT code relaxed it, after a search with a learned potential. It's the lowest structure found in which the adsorbate stays whole, and its reactions, which may lead lower, weren't searched for. In that functional it lies at -0.88 eV from the clean slab and the free adsorbate.", "series": ["Core levels after adsorption of the carboxylic acids, RCOOH, on β-Si₃N₄(0001) with 6.0 NH₂ and 6.0 NH per nm², changing the group R", "Core levels after adsorption of tBuCOOH on the metals, nitrides and oxides that meet in selective deposition, changing the surface"], "slab": "The slab was cut from the bulk crystal, with five atomic planes. Its lowest layers are held at the bulk's places, and their cut bonds are capped with H. Its top was annealed with the learned potential PET-MAD-S 1.6, and r²SCAN+rVV10 then chose among several forms. Here its cell has 45 Si, 69 N, 55 H, 5 C and 2 O in all, on 1.50 nm², which makes 0.67 of the added species per nm². The crystal's own narrow channels run straight through the slab, to its held back.", "definition": "A binding energy is the energy that takes one electron out of that atom's core shell, with the other electrons relaxed and the nuclei held, as in the main line of an X-ray photoelectron spectrum (XPS). It counts from the clean face's vacuum level, with the substrate's own lines held where they are on the clean face, as spectra are aligned in practice. A measured spectrum counts from the sample's Fermi level, and so lies several eV lower, so it's the distances between the lines here, the substrate's included, that compare with one. A shift is this line less the other, so that a positive one is a higher binding energy. Its initial-state part is the change in the depth of the shell's Kohn–Sham level without a hole, and its final-state part is the rest, which is negative where the hole is better screened. Satellites, multiplets and vibrations are left out.", "method": "Plane-wave PAW DFT in VASP 6.6.1, in r²SCAN, HSE06 and PBEsol, all on that one structure, with a cutoff of 450 eV, real-space projectors, Gaussian smearing of 0.05 eV, the Γ point, and the Coulomb kernel cut off across the vacuum. The PAW files are Si_GW, N_GW, H, C and O. Each energy is the difference of two self-consistent total energies, with and without the hole (ΔSCF). The hole is spherical and has no spin, and the rest of the core is frozen. The runs have no spin. The electron leaves the slab. Our own classical correction turns the thin slab, with a hole in every cell, into a thick solid with one hole. It treats the hole as a charge in a layered dielectric (after Komsa and Pasquarello, Phys. Rev. Lett. 110, 095505, 2013), whose permittivity is the slab's own answer to a field in r²SCAN. With a hole the bands' fillings are held, with few or no empty bands, so VASP's warnings of too few bands and of their order are expected. The energy is minimised until a step gains under 3 meV, or for at most 16 steps (twice, if those still gain over 30), in PBEsol from the ground state's orbitals, and then in each other functional from the last one's. That aims at the state which grows out of the ground state, though where the hole pulls an empty level down, electrons can drift into it. Charges are Bader's, from critic2, and count the hole's own. They're only a rough guide to a shift, since a hole makes its atom's basin swell, and the border between two atoms of one element moves easily. So a species' gain of Bader electrons overstates what the hole draws from the slab, most of all where its atom is bonded to the surface. A bond here is a distance within about 0.4 Å of the sum of two covalent radii.", "scale": "The calculation gives only differences, so each functional is made to match one measured line of each element, which no shift depends on: O 1s at 539.9 eV in H2O gas (as given by Ozaki et al., 2016); C 1s at 290.84 eV in CH4 gas (as given by Wang and Chong, 2025); N 1s at 405.52 eV in NH3 gas (as given by Jana and Herbert, 2023); Si 2p3/2 at 107.1 eV in SiH4 gas (our estimate from the 107.3 eV that Ozaki et al., 2016 give for Si 2p, which we take for the doublet's centre).", "known_errors": "Our lab check was on OH, water and small molecules on oxides, half of them on TiO₂. r²SCAN missed 14 measured shifts between two lines of one element in one sample by 0.30 eV on average, or 11% of their mean size (HSE06 by 0.31 eV and PBEsol by 0.29 eV), and by 1.1 at most, and had the right sign in 14 of the 14 of 0.2 eV or more. It missed 4 distances between lines of unlike elements by 0.34 eV on average, or 0.16% (HSE06 by 0.26 eV and PBEsol by 0.53 eV), and by 0.5 at most. That met our own marks. It had no case like this one, with such a species on this sort of substrate, so these values' errors may be larger. On the molecules by which we chose the PAW files, r²SCAN's shifts differed on average from those of all-electron PySCF, whose whole core relaxes, by 0.03 eV for O (2%; 8 molecules; 0.05 eV in the final-state part alone), 0.05 eV for C (1%; 10 molecules; 0.03 eV in the final-state part alone), 0.04 eV for N (1%; 8 molecules; 0.02 eV in the final-state part alone) and 0.18 eV for Si (7%; 6 molecules; 0.11 eV in the final-state part alone). In tests on a few insulators and semiconductors, a line moved by 0.03 eV on average and 0.16 at most with the holes twice as far apart, at the same coverage (21 holes, in PBEsol); by 0.03 eV on average and 0.10 at most with a thicker slab (9 holes, in PBEsol); by 0.01 eV on average and 0.08 at most with a finer k-mesh (15 holes, in PBEsol); by 0.03 eV on average and 0.13 at most with a cutoff of 600 eV and exact projectors (9 holes, in r²SCAN). Between our thin slabs of one compound, the distance of the substrate's own lines from each other varies by up to about 0.4 eV (0.7 in SrTiO₃). No shift of a surface species from a free molecule was checked against measurements, and such a one also has the error of the face's vacuum level. The lines are for this coverage, and include the field of the species in the other cells. In three PBEsol tests outside metals, a quarter of the coverage moved a line by 0.14 to 0.37 eV, or 14 to 27% of the species' change to the vacuum level. A line also depends on its structure: bonds 0.02 Å shorter moved one molecule's Hf 4f by 0.22 eV.", "substrate": {"about": "Its own lines are of a hole on one atom near the clean slab's middle, which is only 4 Å under its outermost atoms, moved by their initial-state shifts to the mean of that element's atoms there.", "binding_energy_eV": {"Si 2p3/2": {"r²SCAN": 104.67, "HSE06": 104.68, "PBEsol": 104.55}, "N 1s": {"r²SCAN": 400.42, "HSE06": 400.44, "PBEsol": 400.55}}, "standard_deviation_of_those_atoms'_levels_in_r²SCAN_eV": {"Si": 0.05, "N": 0.1}, "electronic_permittivity_in_the_slab's_middle_in_r²SCAN": 4.1, "change_of_the_vacuum_level_from_the_clean_face's_in_r²SCAN_eV": 0.41}, "lines": [{"line": "O 1s", "atom": "O1", "which_is": "O in tBuCOOH (which has no bond to the surface), bonded to H and C", "atoms_like_it_with_itself": 1, "bond_lengths_ang": {"H": [1.05], "C": [1.32]}, "hydrogen_bonds": ["accepted from N, 2.29 Å from the H", "donated to N, 1.58 Å from the H"], "height_over_the_clean_face's_outermost_heavy_atom_ang": 1.9, "binding_energy_eV": {"r²SCAN": 536.63, "HSE06": 536.61, "PBEsol": 536.62}, "shifts": [{"from": "free tBuCOOH's O bonded to H and C", "eV": {"r²SCAN": -3.2, "HSE06": -3.23, "PBEsol": -3.21}, "initial-state_part_in_r²SCAN_eV": -1.62, "final-state_part_in_r²SCAN_eV": -1.58}], "in_r²SCAN": {"bader_charge_without_and_with_the_hole_e": [-1.25, -0.73], "species'_gain_of_bader_electrons_with_the_hole": 0.15, "correction_for_the_hole's_images_already_included_eV": 2.44}}, {"line": "C 1s", "atom": "C2", "which_is": "C in tBuCOOH (which has no bond to the surface), bonded to 2 O and C", "atoms_like_it_with_itself": 1, "bond_lengths_ang": {"O": [1.22, 1.32], "C": [1.53]}, "height_over_the_clean_face's_outermost_heavy_atom_ang": 2.5, "rerun": "So r²SCAN and HSE06 were run again from r²SCAN's own ground state, which stops sooner, with less of that transfer, and those are the values here. Where a transfer is real, the first value may be the better one. PBEsol's correction for the images takes the new dipole too. At first r²SCAN gave 292.24 eV.", "doubt": "Its energy was slow to settle, probably as electrons drifted into a level that the hole pulls down. So every functional's value may include some or all of that transfer, and a measured line may be split, or lie higher. ", "binding_energy_eV": {"r²SCAN": 292.47, "HSE06": 292.71, "PBEsol": 292.34}, "shifts": [{"from": "free tBuCOOH's C bonded to 2 O and C", "eV": {"r²SCAN": -2.12, "HSE06": -2.12, "PBEsol": -2.16}, "initial-state_part_in_r²SCAN_eV": -0.97, "final-state_part_in_r²SCAN_eV": -1.15}], "in_r²SCAN": {"bader_charge_without_and_with_the_hole_e": [1.62, 0.48], "species'_gain_of_bader_electrons_with_the_hole": 0.12, "correction_for_the_hole's_images_already_included_eV": 2.52}}, {"line": "O 1s", "atom": "O3", "which_is": "O in tBuCOOH (which has no bond to the surface), bonded to C", "atoms_like_it_with_itself": 1, "bond_lengths_ang": {"C": [1.22]}, "hydrogen_bonds": ["accepted from N, 2.14 Å from the H"], "height_over_the_clean_face's_outermost_heavy_atom_ang": 2.3, "binding_energy_eV": {"r²SCAN": 535.64, "HSE06": 535.62, "PBEsol": 535.69}, "shifts": [{"from": "free tBuCOOH's O bonded to C", "eV": {"r²SCAN": -2.2, "HSE06": -2.23, "PBEsol": -2.22}, "initial-state_part_in_r²SCAN_eV": -1.04, "final-state_part_in_r²SCAN_eV": -1.16}], "in_r²SCAN": {"bader_charge_without_and_with_the_hole_e": [-1.23, -0.7], "species'_gain_of_bader_electrons_with_the_hole": 0.1, "correction_for_the_hole's_images_already_included_eV": 2.5}}, {"line": "C 1s", "atom": "C4", "which_is": "C in tBuCOOH (which has no bond to the surface), bonded to 3 H and C", "atoms_like_it_with_itself": 3, "bond_lengths_ang": {"H": [1.09, 1.09, 1.09], "C": [1.53]}, "height_over_the_clean_face's_outermost_heavy_atom_ang": 2.7, "binding_energy_eV": {"r²SCAN": 288.85, "HSE06": 288.88, "PBEsol": 288.82}, "shifts": [{"from": "free tBuCOOH's C bonded to 3 H and C", "eV": {"r²SCAN": -1.84, "HSE06": -1.84, "PBEsol": -1.88}, "initial-state_part_in_r²SCAN_eV": -0.87, "final-state_part_in_r²SCAN_eV": -0.97}], "in_r²SCAN": {"bader_charge_without_and_with_the_hole_e": [0.02, -1.08], "species'_gain_of_bader_electrons_with_the_hole": 0.06, "range_of_the_like_atoms'_initial-state_shifts_from_this_one_eV": [-0.02, 0.18], "correction_for_the_hole's_images_already_included_eV": 2.55}}, {"line": "C 1s", "atom": "C5", "which_is": "C in tBuCOOH (which has no bond to the surface), bonded to 4 C", "atoms_like_it_with_itself": 1, "bond_lengths_ang": {"C": [1.53, 1.53, 1.53, 1.54]}, "height_over_the_clean_face's_outermost_heavy_atom_ang": 3.4, "binding_energy_eV": {"r²SCAN": 289.56, "HSE06": 289.65, "PBEsol": 289.64}, "shifts": [{"from": "free tBuCOOH's C bonded to 4 C", "eV": {"r²SCAN": -1.74, "HSE06": -1.74, "PBEsol": -1.78}, "initial-state_part_in_r²SCAN_eV": -0.87, "final-state_part_in_r²SCAN_eV": -0.87}], "in_r²SCAN": {"bader_charge_without_and_with_the_hole_e": [0.09, -1.01], "species'_gain_of_bader_electrons_with_the_hole": 0.07, "correction_for_the_hole's_images_already_included_eV": 2.63}}], "agreement_of_the_functionals": {"shifts_whose_sign_they_agree_on": 5, "shifts_whose_sign_they_disagree_on": 0, "their_mean_span": "0.04 eV, or 2% of the shifts' mean size"}, "structure": {"about": "In Å, with z along the outward normal. The atoms with lines are numbered, and the rest of the species and the slab's nearest atoms follow.", "cell_ang": [[13.158, 0.0, 0.0], [-6.579, 11.395, 0.0], [0.0, 0.0, 24.0]], "atoms": ["O1 0.00 0.00 0.00", "C2 0.36 1.12 0.60", "O3 1.45 1.65 0.43", "C4 -2.06 1.75 0.78", "C5 -0.72 1.69 1.52", "C -0.84 0.74 2.72", "C -0.31 3.08 1.99", "H 0.10 0.67 3.27", "H -1.12 -0.27 2.40", "H -1.61 1.11 3.41", "H -1.07 3.47 2.68", "H 0.65 3.06 2.50", "H -0.23 3.77 1.15", "H -2.82 2.19 1.43", "H -1.98 2.35 -0.13", "H -2.39 0.75 0.48", "H 0.73 -0.26 -0.70", "N 1.78 -0.61 -1.82", "H 2.62 -0.30 -1.34", "H 1.81 -1.62 -1.95", "H 0.57 2.92 -1.05", "H -1.46 -0.64 -1.65", "H -2.92 -1.15 -1.06", "H -0.60 3.90 -1.75", "Si 1.40 0.24 -3.31", "H -0.64 1.06 -2.67", "N 0.04 3.12 -1.89", "H 3.63 2.67 -1.04", "N -2.42 -0.86 -1.88", "H -2.54 3.63 -2.69", "N -0.29 0.41 -3.38", "H -4.64 3.73 -1.04", "N -4.59 3.19 -1.89", "H -4.89 2.23 -1.74", "H -3.78 0.68 -2.70", "N 2.07 1.81 -3.16"]}, "run_times": ["the ground state of a slab in VASP, in PBEsol and then r²SCAN and then HSE06, with its answer to a field (176 atoms): 2,062 s on 16 vCPUs (Intel Xeon).", "a core hole of a slab in VASP, in PBEsol and then r²SCAN and then HSE06, 5 runs (176 atoms): 864 to 2,266 s each on 16 vCPUs (AMD EPYC, Intel Xeon).", "a core hole of a slab in VASP, in r²SCAN and then HSE06 (176 atoms): 1,044 s on 16 vCPUs (AMD EPYC)."]}